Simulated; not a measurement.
{"formula": "Au7As", "space_group": "Fm-3m", "property": "Mössbauer parameters", "of": {"nucleus": "197Au"}, "method": {"name": "r²SCAN", "program": "dft", "known_error": "Those of linear gold(I) were 11 to 38% too small, and those of square-planar gold(III) up to 1.9 mm/s off, most of all where the measured one is near zero."}, "notes": ["Spin–orbit coupling is left out, which can move the gradients at and beside Au. In our tests it moved some heavy elements' by next to nothing, and Bi's in Bi₂Se₃ by over half."], "structure": {"cell": {"a": 8.282}, "sites": [["Au", "4a", 0, 0, 0], ["Au", "24d", 0, 0.25, 0.25], ["As", "4b", 0.5, 0.5, 0.5]], "relaxed_in": "r²SCAN", "starting_structure": "a calculated one from the Alexandria database"}, "values": {"sites": {"Au1": {"isomer_shift_mm_per_s": null, "quadrupole_splitting_mm_per_s": 0}, "Au2": {"isomer_shift_mm_per_s": null, "quadrupole_splitting_mm_per_s": 0.74, "Vzz_1e21_V_per_m2": 6.49, "asymmetry": 0.68, "Vzz_axis": "along ⟨110⟩ (towards a neighbouring As)"}}}, "ground_state": {"method": "r²SCAN", "program": "dft", "energy_above_hull_meV_per_atom": 130, "magnetic_order": "none"}, "notes_on_the_results": {"notes": ["The parameters are for atoms at rest. Velocities are for the γ ray of 77.3 keV. The splitting has the sign of eQVzz, for the ground level's tabulated quadrupole moment Q of +547 mb (Stone, IAEA, INDC(NDS)-0833, 2021). A site's number counts its element's sites in the structure's order.", "At Au1 the isomer shift comes out as −0.87 mm/s.", "At Au2 the isomer shift comes out as −0.82 mm/s.", "By Löwdin's projections in the DFT code, Au1's d orbitals hold 9.79 electrons; Au2's d orbitals hold 9.75 electrons, and dxy + dx²−y² − (dxz + dyz)/2 − dz² is +0.03, with z along the axis of Vzz. These counts move charge from anions to cations, so they compare only between sites with like neighbours, and to about 0.03 electron. A positive imbalance makes Vzz more positive, but uneven p orbitals, which aren't counted, often outweigh it.", "The isomer shift is against a source in Pt, from the density at the nucleus by a straight line that is fitted to the measured shifts of 12 sites. It misses those by nearly a fifth of their range, so the shift isn't given as a value."]}, "run_times": {"this_property": ["r²SCAN single point with electric field gradients (8 atoms, 14×14×14 k-mesh): 48 s on 4 vCPUs (Intel Xeon).", "r²SCAN single point with electric field gradients on a coarser k-mesh as a check (8 atoms, 11×11×11 k-mesh): 11 s on 4 vCPUs (Intel Xeon).", "r²SCAN single point (8 atoms, 9×9×9 k-mesh): 15 s on 4 vCPUs (Intel Xeon).", "Together these used 4.9 vCPU-minutes."]}}